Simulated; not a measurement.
{"formula": "Rb2Pt3S4", "space_group": "Fmmm", "property": "point defect", "of": {"defect": "Ba on Rb's site"}, "method": {"name": "r²SCAN+rVV10 supercell at one k-point, searched from several starting structures in PBEsol, corrected for its size, and set against HSE06's band edges", "program": "VASP 6.6.1, with our DFT code for the band edges and the permittivity, and pydefect 0.10.1 for the correction"}, "notes": ["Charges from +1 to −1 were calculated, in a supercell of 54 atoms whose images lie 10.9 Å apart. There, at one mean-value k-point, away from Γ, VASP relaxed ten defect structures with PBEsol, and then, with r²SCAN+rVV10, the best at each charge that the defect held. A relaxation stops, often at its first step in the second functional, once it is predicted to gain under 4 meV more in the first or 8 meV in the second, and that gain is counted. One that runs out of steps may have up to 50 meV left. The size correction (after Kumagai and Oba) uses a static permittivity of 6.9 to 10.1 by axis.", "Only the nearest neighbours are listed, so longer bonds may be left out.", "The remaining notes are on the crystal's structure and ground state.", "The gap in r²SCAN+rVV10 is typically 20 to 30% too narrow, by our tests."], "caution": "Some of these results are doubtful; see the notes after them.", "values": {"host_band_gap_eV": 2.37, "stable_charges": [1, 0], "further_charges_may_be_stable": true, "transition_levels": [{"charges": "+1/0", "above_valence_band_eV": null, "below_conduction_band_eV": null}], "formation_energy_with_fermi_level_at_valence_band_top_eV": {"+1": 0.01, "0": null}, "formation_energy_with_fermi_level_in_mid_gap_eV": 1.2, "growth_for_these_energies": {"favours_the_defect": "most", "chemical_potentials_from_elements_at_0_K_eV": {"Ba": -3.89, "Rb": -1.73}, "in_equilibrium_with": ["the phases into which the crystal would decompose, in its place", "elemental Pt", "solid PtS from the Materials Project", "solid Rb₂PtS₂ from the Materials Project", "solid BaPt₂S₃ from the Materials Project"]}, "unpaired_electrons": {"+1": 0, "0": 1}}, "structure": {"cell": {"a": 6.344, "b": 10.894, "c": 12.715}, "sites": [["Rb", "8i", 0, 0, 0.3479], ["Pt", "4a", 0, 0, 0], ["Pt", "8e", 0.25, 0.25, 0], ["S", "16m", 0, 0.1671, 0.1172]], "relaxed_in": "r²SCAN+rVV10", "starting_structure": "a measured one from the Crystallography Open Database"}, "ground_state": {"method": "r²SCAN+rVV10", "program": "our DFT code", "energy_above_hull_meV_per_atom": 16, "magnetic_order": "none"}, "notes_on_the_results": {"notes": ["Aligned by the mean electrostatic potential, HSE06's valence-band top lies 0.49 eV below r²SCAN+rVV10's, and its conduction-band bottom 0.35 eV above r²SCAN+rVV10's, whose gap is 1.53 eV with the supercell's settings. These values leave out spin–orbit coupling, which narrows the ground state's gap by 0.02 eV. Unless it is said below, a deep level stays put while those edges move, so its depth changes by that edge's shift.", "It isn't known whether the defect can turn negative.", "At a charge of +1, it has 8 S at 3.47 to 3.65 Å, 6 Pt at 3.58 Å and 3 Rb at 3.91 to 4.20 Å, where Rb had 8 S at 3.45 to 3.68 Å, 6 Pt at 3.70 Å and 3 Rb at 3.87 to 4.03 Å. At a charge of 0 the defect has the localised electron. 39% of its orbital is on one Pt, with 32% in all on four S nearby. The Pt's 4 bonds to S, of 2.36 Å, lengthen by between 0.08 and 0.11 Å.", "These energies put the crystal 16 meV per atom above its competing phases of other formulas, which is within the functional's error, so it is taken as level with them, which narrows the chemical potentials' range or fixes them.", "The following capture's numbers are only for information, and aren't settled, since the energy of one of its two charges isn't. At a charge of 0 the defect can capture a hole from the valence-band top, which frees 1.92 eV. The atoms then move, by 3.1 amu^½ Å in mass-weighted distance, and give 0.36 eV to phonons, so the emission peaks at 1.56 eV. Of that relaxation, 0.08 eV is the correction for the cell's size, mostly for the ions' polarisation beyond it. The motion and its forces are only those within the cell. By the forces that set off that motion, the phonons' mean energy is 32 meV, and so the Huang–Rhys factor is 11. That makes the band 0.25 eV wide at half its height in the cold, and 0.34 eV at 300 K. The two states' parabolas cross 1.7 eV up, which is the classical barrier to capture without light. Any error in HSE06's gap passes into these energies.", "At a charge of −1 the extra electrons spread widely from each of the search's usual starting structures that settled in PBEsol, whose conduction band lies too low. So four distorted starting structures were relaxed again at a k-point where that band lies 0.19 eV higher. None gave a settled structure with those electrons localised in the gap. A DX centre isn't ruled out.", "At a charge of 0 the electron is loosely trapped. In our tests such ones came out up to 1.1 eV deeper than in HSE06, so that charge's energy and levels aren't settled.", "These numbers aren't settled, and are only for information. With the Fermi level at the valence-band top, the formation energy came out at 1.93 eV at a charge of 0. A localised carrier's energy is from an orbital of the distorted cell without it, and moves with its band edge from r²SCAN to HSE06. Counted from the valence-band top, the runs put the level (+1/0) at 1.92 eV.", "Another form of this crystal is 1 meV per atom lower, so this one may be unstable to a distortion that this supercell can't hold."], "on_the_method": {"known_error": "Twenty donors' levels were 0.15 eV from measured ones on average, but the seven deeper than 0.1 eV were 0.4 off and the worst 1.4; formation energies were 0.5 eV off for Schottky and Frenkel pairs, nearly all in halides, and a like calculation of neutral oxygen vacancies was 0.8 eV off."}}, "run_times": {"this_property": ["Our DFT code, r²SCAN single point, 2 runs (9 atoms): 6 s (45 k-points) and 10 s (180 k-points) on 4 vCPUs (AMD EPYC).", "Our DFT code, r²SCAN single point with band energies, 3 runs (9 atoms, 45 k-points): from 6 s (bands at 15 k-points) to 13 s (bands at 60 k-points) on 4 vCPUs (AMD EPYC), summing to 27 s.", "Our DFT code, HSE06 single point with band energies (9 atoms, 45 k-points, bands at 6 k-points): 73 s on 16 vCPUs (Intel Xeon).", "Our DFT code, r²SCAN single point with band energies (9 atoms, 5×5×5 k-mesh, bands at 4 k-points): 12 s on 4 vCPUs (Intel Xeon).", "Our DFT code, r²SCAN DFPT Γ-point phonons, permittivity and Born charges with their ground state (9 atoms, 105 k-points, further k-points of its own for the field's response): 27 s on 16 vCPUs (AMD EPYC).", "pydefect, finite-size charge corrections, 16 runs: 2 to 4 s each on 4 vCPUs (AMD EPYC), summing to 44 s.", "Its runs, timed or not, include those on the perfect crystal, and any on an element, but not those behind its hull of competing phases."]}}